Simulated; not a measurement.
{"formula": "Rb2AgCdCl5", "space_group": "Cmc2_1", "property": "orbital make-up of the electronic states", "method": {"name": "r²SCAN+rVV10, with Löwdin's projections of the states", "program": "our DFT code", "known_error": "In our tests on 61 crystals, our DFT code and VASP agreed within 0.05 eV on a centre and 1 point on a share nine times in ten, but another choice of orbitals often changes a share by 10 to 60% of itself, and typically moves a centre by 0.1 eV, or by 0.3 for an early metal's d and 0.7 for a metal's p."}, "notes": ["Our DFT code projects the states on free atoms' orbitals, made orthogonal by Löwdin's method, and our own script averages over energy, so counts and shares are approximate.", "A shell's centre is the mean energy of the middle 80% of its filled states, over all its element's atoms, and its marks are the means around their 10% and 90% points. Its count includes its share of the bonds, so a formally empty shell has one too.", "In our tests against measurement (in arXiv:1505.05245 and arXiv:2007.11150), r²SCAN put the d states of Zn and Cd 1.6 to 3.2 eV too high.", "Energies are from the valence-band top, and states are counted down to −12 eV, or −17 for Rb 4p, Cd 4d and Cl 3p. A shell may have gaps between its marks, so its centre is a mean and needn't be a level. Weight in a distant band can pull a mark far out, and the centre too.", "The shares of the highest filled and the lowest empty state are means over any states that are degenerate with them. Those within 0.3 eV can differ, since a flatter band nearby can outweigh that state.", "These states are calculated without spin–orbit coupling, which would split Rb 4p.", "The remaining notes are on the crystal's structure and ground state.", "r²SCAN+rVV10 puts Cu's and Ag's filled d levels too high, so such a compound's gap is typically 1 to 2 eV too narrow, and can close."], "caution": "Some of these results are doubtful; see the notes after them.", "structure": {"cell": {"a": 4.105, "b": 18.125, "c": 13.231}, "sites": [["Rb", "4a", 0, 0.1087, 0], ["Rb", "4a", 0, 0.1373, 0.3821], ["Ag", "4a", 0, 0.4701, 0.2352], ["Cd", "4a", 0, 0.2084, 0.6738], ["Cl", "4a", 0, 0.0658, 0.6322], ["Cl", "4a", 0, 0.2833, 0.042], ["Cl", "4a", 0, 0.3106, 0.3061], ["Cl", "4a", 0, 0.35, 0.6887], ["Cl", "4a", 0, 0.4924, 0.9132]], "relaxed_in": "r²SCAN+rVV10", "starting_structure": "a calculated one from the Alexandria database"}, "values": {"filled_shells": {"Rb 4p": {"electrons_per_atom": 6.0, "centre_eV": -9.5, "lower_mark_eV": -9.7, "upper_mark_eV": -9.3}, "Ag 4d": {"electrons_per_atom": 9.9, "centre_eV": -1.83, "lower_mark_eV": -3.5, "upper_mark_eV": -0.5}, "Cd 4d": {"electrons_per_atom": 10.0, "centre_eV": -7.7, "lower_mark_eV": -7.8, "upper_mark_eV": -7.4}, "Cl 3p": {"electrons_per_atom": 5.7, "centre_eV": -2.4, "lower_mark_eV": -3.9, "upper_mark_eV": -1.1}}, "shares_within_0.3_eV_of_the_valence_band_top_percent": {"Ag 4d": 50, "Cl 3p": 48, "the rest": 2}, "shares_within_0.3_eV_of_the_conduction_band_bottom_percent": {"Cl 3p": 13, "Ag 4d": 1, "the rest": 86}, "shares_of_the_highest_filled_state_percent": {"Cl 3p": 52, "Ag 4d": 47, "the rest": 1}, "shares_of_the_lowest_empty_state_percent": {"Cl 3p": 10, "Ag 4d": 1, "the rest": 89}}, "ground_state": {"method": "r²SCAN+rVV10", "program": "our DFT code", "energy_above_hull_meV_per_atom": 25, "magnetic_order": "none"}, "notes_on_the_results": {"notes": ["The highest energy at which Rb 4p holds most of the states is −9.23 eV, and the next band begins 1.30 eV above that.", "The rest of the states lies in shells that aren't named, such as most elements' outer s, or in no orbital, as between the atoms. At the conduction-band bottom it is so large that the named shells are a poor description. Most metals' empty p shells aren't projected on, so their neighbours' counts and shares take in part of that weight.", "The remaining notes are on the crystal's structure and ground state.", "The crystal's relaxation moved far from the starting structure."]}, "run_times": {"this_property": ["Our DFT code, r²SCAN+rVV10 single point with density of states (18 atoms, 108 k-points, 980-point k-mesh for the density of states): 3.4 min on 16 vCPUs (Intel Xeon)."]}}